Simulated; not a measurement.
{"formula": "C10H6N2S3", "space_group": "P2_1", "property": "electric field gradients and quadrupole couplings", "method": {"name": "r²SCAN+rVV10", "program": "dft", "known_error": "In our tests on 74 crystals, 83 quadrupole couplings of various elements lay typically 10% from the measured ones, and within 25% four times in five, though small ones can be far off."}, "notes": ["The gradients are for atoms at rest. Vzz is the tensor's principal value of largest size. A coupling is the size of eQVzz/h, for the isotope's tabulated quadrupole moment Q (Stone, IAEA, INDC(NDS)-0833, 2021). A site's number counts its element's sites in the structure's order.", "Our tests had no ²H, and no ¹⁴N in a molecule. Where water or a CH₃, NH₃ or NH₄ group turns, a measured coupling is an average, and can be far smaller.", "The remaining notes are on the crystal's structure and ground state.", "In a crystal of molecules, the gap in r²SCAN+rVV10 was typically 35 to 45% narrower than by G₀W₀ in our tests."], "caution": "Some of these results are doubtful; see the notes after them.", "structure": {"cell": {"a": 3.75, "b": 10.599, "c": 12.545, "beta": 98.39}, "sites": [["C", "2a", 0.0092, 0, 0.4769], ["C", "2a", 0.0634, 0.1034, 0.3212], ["C", "2a", 0.0916, 0.8843, 0.4355], ["C", "2a", 0.1284, 0.7346, 0.1756], ["C", "2a", 0.1445, 0.9928, 0.2706], ["C", "2a", 0.1592, 0.8812, 0.3292], ["C", "2a", 0.2273, 0.6114, 0.1637], ["C", "2a", 0.3938, 0.3777, 0.135], ["C", "2a", 0.4042, 0.6651, 0.3382], ["C", "2a", 0.4036, 0.568, 0.2656], ["H", "2a", 0.0244, 0.2981, 0.8804], ["H", "2a", 0.0926, 0.7991, 0.4839], ["H", "2a", 0.0526, 0.5054, 0.4412], ["H", "2a", 0.0552, 0.1916, 0.277], ["H", "2a", 0.2037, 0.9958, 0.1887], ["H", "2a", 0.5139, 0.6728, 0.4222], ["N", "2a", 0.0049, 0.6089, 0.5774], ["N", "2a", 0.2364, 0.7659, 0.2821], ["S", "2a", 0.1818, 0.5023, 0.0606], ["S", "2a", 0.4467, 0.2377, 0.083], ["S", "2a", 0.4482, 0.9135, 0.7305]], "relaxed_in": "r²SCAN+rVV10", "starting_structure": "a measured one from the Crystallography Open Database"}, "values": {"sites": {"C1": {"Vzz_1e21_V_per_m2": 3.0, "asymmetry": 0.52}, "C2": {"Vzz_1e21_V_per_m2": 3.27, "asymmetry": 0.54}, "C3": {"Vzz_1e21_V_per_m2": 2.65, "asymmetry": 0.32}, "C4": {"Vzz_1e21_V_per_m2": 2.09, "asymmetry": 0.85}, "C5": {"Vzz_1e21_V_per_m2": 2.41, "asymmetry": 0.28}, "C6": {"Vzz_1e21_V_per_m2": -3.39, "asymmetry": 0.16}, "C7": {"Vzz_1e21_V_per_m2": 1.45, "asymmetry": 0.94}, "C8": {"Vzz_1e21_V_per_m2": -2.18, "asymmetry": 0.34}, "C9": {"Vzz_1e21_V_per_m2": 2.14, "asymmetry": 0.72}, "C10": {"Vzz_1e21_V_per_m2": -1.39, "asymmetry": 0.97}, "H1": {"Vzz_1e21_V_per_m2": 2.97, "asymmetry": 0.11, "isotope": "2H", "quadrupole_coupling_size_MHz": 0.205, "highest_NQR_line_MHz": 0.16}, "H2": {"Vzz_1e21_V_per_m2": 2.6, "asymmetry": 0.08, "isotope": "2H", "quadrupole_coupling_size_MHz": 0.18, "highest_NQR_line_MHz": 0.139}, "H3": {"Vzz_1e21_V_per_m2": 2.77, "asymmetry": 0.06, "isotope": "2H", "quadrupole_coupling_size_MHz": 0.192, "highest_NQR_line_MHz": 0.147}, "H4": {"Vzz_1e21_V_per_m2": 2.81, "asymmetry": 0.07, "isotope": "2H", "quadrupole_coupling_size_MHz": 0.194, "highest_NQR_line_MHz": 0.149}, "H5": {"Vzz_1e21_V_per_m2": 2.88, "asymmetry": 0.07, "isotope": "2H", "quadrupole_coupling_size_MHz": 0.199, "highest_NQR_line_MHz": 0.152}, "H6": {"Vzz_1e21_V_per_m2": 2.88, "asymmetry": 0.13, "isotope": "2H", "quadrupole_coupling_size_MHz": 0.199, "highest_NQR_line_MHz": 0.156}, "N1": {"Vzz_1e21_V_per_m2": -9.36, "asymmetry": 0.27, "Vzz_axis": "at 58° to its shortest bond (to C)", "isotope": "14N", "quadrupole_coupling_size_MHz": 4.63, "highest_NQR_line_MHz": 3.79}, "N2": {"Vzz_1e21_V_per_m2": -5.52, "asymmetry": 0.09, "Vzz_axis": "at 87° to its shortest bond (to C)", "isotope": "14N", "quadrupole_coupling_size_MHz": 2.73, "highest_NQR_line_MHz": 2.11}, "S1": {"Vzz_1e21_V_per_m2": 18.6, "asymmetry": 0.87, "isotope": "33S", "quadrupole_coupling_size_MHz": 31.2, "highest_NQR_line_MHz": 17.5}, "S2": {"Vzz_1e21_V_per_m2": -19.1, "asymmetry": 0.82, "isotope": "33S", "quadrupole_coupling_size_MHz": 32.0, "highest_NQR_line_MHz": 17.7}, "S3": {"Vzz_1e21_V_per_m2": 18.7, "asymmetry": 0.88, "isotope": "33S", "quadrupole_coupling_size_MHz": 31.3, "highest_NQR_line_MHz": 17.6}}}, "ground_state": {"method": "r²SCAN+rVV10", "program": "dft", "energy_above_hull_meV_per_atom": 274, "magnetic_order": "none"}, "notes_on_the_results": {"notes": ["By Löwdin's projections, N1's p orbital along the axis of Vzz holds 1.61 electrons, and the two across it 1.15 each on average; N2's p orbital along the axis of Vzz holds 1.47 electrons, and the two across it 1.19 each on average. These counts move charge from anions to cations, so they compare only between sites with like neighbours, and to about 0.03 electron. In our tests such counts followed large changes of a gradient, but not always those of about 10%.", "Where the asymmetry is near 1, Vzz's sign and axis say little.", "The remaining notes are on the crystal's structure and ground state.", "Its volume ends 5% smaller than in the measured structure from which it began. The calculation leaves out thermal and zero-point expansion."]}, "run_times": {"this_property": ["r²SCAN+rVV10 single point with electric field gradients (42 atoms, 90 k-points): 22 s on 16 vCPUs (AMD EPYC).", "r²SCAN+rVV10 single point (42 atoms, 90 k-points): 19 s on 16 vCPUs (AMD EPYC).", "Together these used 11 vCPU-minutes."]}}